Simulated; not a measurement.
{"material": "amorphous Zr₉₁La₉ oxide", "nominal_atomic_percent": {"La": 3.05, "O": 66.16, "Zr": 30.8}, "how_its_cells_were_made": "The learned potential PET-MAD-S 1.6 cooled 6 melts of about 100 atoms (starting temperature 3700 to 4300 K) at 82 to 250 K/ps, with its pressure corrected to DFT's, to 45% of their starting temperature, and then to 300 K in a few ps. VASP, in r²SCAN+rVV10 without spin, then relaxed each glass's atoms and volume at 0 K. Springs kept the hot anions from pairing. So fast a quench leaves more disorder than a real glass has, and the composition may really crystallise or unmix.", "cell": "Number 4 of 6. One cell's values scatter about the glass's.", "atoms_in_the_cell": {"La": 2, "O": 65, "Zr": 31}, "structure": {"method": "A learned potential's quench, last relaxed in r²SCAN+rVV10 by our DFT code.", "cubic_cell_side_angstrom": 10.793, "positions_angstrom": {"La": [[10.71, 3.44, 8.76], [5.76, 7.95, 3.44]], "O": [[2.44, 0.42, 9.9], [5.38, 6.9, 7.51], [7.4, 9.54, 2.99], [9.87, 1.48, 9.87], [10.61, 2.13, 2.85], [1.69, 10.09, 4.5], [7.76, 8.07, 0.58], [5.39, 1.05, 5.62], [1.87, 5.03, 4.89], [1.56, 7.05, 3.17], [4.17, 6.38, 4.96], [10.64, 7.59, 0.94], [5.49, 9.73, 0.03], [7.55, 6.07, 8.86], [3.87, 9.0, 8.01], [2.44, 6.23, 7.44], [2.51, 1.73, 4.08], [3.89, 7.17, 2.11], [10.11, 3.93, 5.55], [2.2, 3.14, 6.92], [7.46, 5.92, 5.62], [2.49, 1.36, 1.57], [3.14, 8.67, 10.58], [10.56, 4.84, 3.18], [8.12, 4.05, 3.66], [4.13, 3.91, 4.31], [4.37, 3.52, 9.18], [0.03, 1.38, 5.27], [4.17, 4.33, 1.52], [5.95, 2.76, 3.0], [4.69, 0.22, 2.9], [6.96, 3.26, 8.35], [0.67, 9.31, 8.25], [7.27, 3.01, 5.82], [6.15, 5.64, 3.04], [1.82, 5.81, 0.6], [9.45, 9.32, 10.1], [8.29, 0.71, 6.2], [10.1, 9.38, 5.83], [2.23, 9.68, 1.96], [7.28, 0.87, 9.11], [7.59, 2.48, 1.0], [6.76, 8.72, 8.66], [8.13, 0.09, 1.02], [10.77, 0.04, 1.04], [1.95, 3.31, 9.67], [4.94, 1.3, 8.42], [10.37, 3.62, 0.39], [6.27, 4.36, 10.62], [9.21, 7.73, 7.93], [9.37, 7.45, 3.53], [4.35, 9.06, 5.0], [4.41, 6.16, 9.8], [5.19, 4.35, 6.67], [4.99, 1.53, 0.76], [8.17, 1.06, 3.58], [2.83, 0.44, 6.71], [10.66, 6.03, 9.21], [8.66, 5.57, 0.9], [10.55, 6.68, 5.78], [0.74, 1.17, 8.07], [2.08, 3.87, 2.64], [1.69, 8.34, 6.14], [7.18, 8.75, 5.57], [10.22, 9.83, 3.31]], "Zr": [[3.8, 0.19, 4.93], [0.44, 7.35, 7.58], [3.28, 4.64, 10.56], [7.09, 4.47, 1.65], [6.14, 4.32, 4.73], [10.69, 5.36, 1.32], [1.1, 0.44, 2.89], [7.43, 9.95, 10.07], [0.43, 8.22, 4.41], [9.25, 5.65, 4.55], [0.99, 3.32, 4.31], [3.65, 7.82, 6.44], [6.6, 0.87, 2.33], [0.36, 10.69, 9.7], [8.97, 7.07, 9.92], [3.82, 2.57, 2.57], [2.12, 7.79, 1.26], [7.39, 7.45, 7.08], [9.58, 1.83, 1.03], [4.82, 8.17, 9.42], [8.93, 2.35, 4.92], [6.09, 2.36, 10.01], [5.84, 5.02, 8.56], [8.5, 10.02, 4.76], [3.18, 5.56, 3.25], [3.21, 4.7, 6.32], [0.87, 10.66, 6.46], [9.23, 9.06, 1.62], [3.6, 10.63, 0.68], [6.61, 1.56, 7.13], [2.96, 1.81, 8.38]]}}, "density": {"method": "The volume that VASP's r²SCAN+rVV10 gave after the learned potential's quench.", "known_error": "It was 4% from the measured density (root mean square) in 45 oxide glasses and dense films.", "g_per_cm3": 5.48}, "thermal_conductivity": {"method": "Calculated by the harmonic theory of Allen and Feldman, in r²SCAN+rVV10 without spin, by our plane-wave PAW DFT code. That relaxed the cell's atoms again at its volume, to 0.003 eV/Å, and found its force constants by perturbation theory, at 500 eV and Γ. They were interpolated to 4×4×4 wavevectors, with the long-ranged forces of the Born charges. A mode's diffusivity sums its couplings to the others by the heat flux, and we gave that sum's delta function a Gaussian's standard deviation of 1.1 meV, which is four spacings of the lower half of the modes. The modes have Bose–Einstein statistics, and the structure is frozen at every temperature. Anharmonicity, the long free paths of sound waves, any electrons' heat and a film's interfaces are left out.", "known_error": "It usually reads low, and it failed its check on films. For about 55 bulk oxide glasses at room temperature, it gave a median 0.8 of the measured value, and 0.65 to 1.1 for eight in ten. About a quarter of those were measured as diffusivities, which we multiplied by our own heat capacities. For 19 oxide and nitride films the median was 0.8 too, but that range was 0.5 to 1.6, and it predicted the changes between one laboratory's films no better than assuming none. In–Zn and In–Ga–Zn oxides read 0.45 to 0.75, and no oxide of Hf or Zr could be checked. Other temperatures are nearly unchecked, and the cold values can be much lower still, as Si₃N₄'s was at 100 K.", "at_300_k_w_per_m_k": 1.01, "along_x_y_and_z_at_300_k_w_per_m_k": [0.958, 1.03, 1.03], "by_temperature_w_per_m_k": {"100 K": 0.483, "150 K": 0.689, "200 K": 0.835, "250 K": 0.936, "300 K": 1.01, "400 K": 1.09, "500 K": 1.14, "600 K": 1.17}}, "dielectric_response": {"method": "Perturbation theory in r²SCAN+rVV10 by our DFT code, on a shifted 2×2×2 mesh, with the ions' part from the harmonic modes at Γ. One soft mode can dominate that part in a cell.", "known_error": "These weren't themselves checked against measurements. In 356 oxide cells both constants were a median 2% above those of a method in VASP, whose static constant erred by about 25% against measured oxides. That one was 1.6 to 1.8 times too high for five of nine films with much La or Zr, and only 0.4 to 0.6 of the four highest measured constants, those of Nb₂O₅, SrTa₂O₆, LaLuO₃ and a bismuth borate.", "electronic_dielectric_constant": 4.66, "static_dielectric_constant": 24.8, "mean_born_charges_e": {"La": 4.39, "O": -2.58, "Zr": 5.12}}, "notes_on_the_results": {"remarks": ["2 of the 6 melts showed Bragg peaks at first, and ended amorphous only when cooled again, faster."]}, "run_times": ["r²SCAN+rVV10 relaxation, perturbation theory with a field and Allen–Feldman sums in our DFT code (98 atoms): 562 s on 16 vCPUs (AMD EPYC)."]}